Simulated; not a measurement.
{"formula": "C18H18Br2O10", "space_group": "P-1", "property": "refractive index and optical absorption", "method": {"name": "r²SCAN+rVV10 by independent particles, moved to HSE06's gap, without excitons, local fields, phonons or spin–orbit coupling", "program": "dft", "known_error": "In our tests on three crystals of molecules or rare-gas atoms the refractive index was 6 to 9% too high, partly because their relaxed cells are denser than the measured ones."}, "notes": ["Local fields, which are strong in a molecule or a molecular ion, would lower the index most along its bonds, and can halve the birefringence, though they hardly changed a carbonate's.", "The onsets rest on HSE06's gap, which is too narrow in such crystals, and leave out excitons, which lower a real edge and so take back much of that error, or reverse it. In our two tests, that gap lay 0.3 and 0.4 eV above the measured edge of absorption.", "Coordinates of k are in the reciprocal axes of the conventional cell.", "The remaining notes are on the crystal's structure and ground state.", "In a crystal of molecules, the gap in r²SCAN+rVV10 was typically 35 to 45% narrower than by G₀W₀ in our tests."], "values": {"refractive_index_at_long_wavelengths": 1.77, "electronic_permittivity": 3.15, "refractive_index_at_589_nm": 1.83, "refractive_index_at_589_nm_by_polarisation": {"at 41° from a": 1.51, "at 56° from b": 1.86, "at 38° from b": 2.07}, "birefringence_at_long_wavelengths": 0.478, "birefringence_at_589_nm": 0.561, "abbe_number": 17, "onset_of_direct_absorption_at_1_per_μm_eV": 3.91, "onset_above_band_gap_eV": 0.19, "onset_of_direct_absorption_at_10_per_μm_eV": 3.99, "direct_absorption_at_589_nm_per_μm": 0, "efficiency_of_an_ideal_solar_cell_0.5_μm_thick_by_direct_absorption_percent": 0.1}, "structure": {"cell": {"a": 4.226, "b": 10.176, "c": 11.984, "alpha": 110.01, "beta": 97.43, "gamma": 97.27}, "sites": [["C", "2i", -0.0061, 0.1798, 0.1849], ["C", "2i", 0.0263, 0.0382, 0.157], ["C", "2i", 0.1895, 0.2841, 0.2902], ["C", "2i", 0.2448, -0.0005, 0.2312], ["C", "2i", 0.3205, 0.935, 0.5888], ["C", "2i", 0.3512, 0.3605, 0.977], ["C", "2i", 0.407, 0.4154, 0.8777], ["C", "2i", 0.4102, 0.2474, 0.3635], ["C", "2i", 0.4434, 0.1049, 0.3362], ["H", "2i", -0.0203, 0.8745, 0.4535], ["H", "2i", 0.1242, 0.0413, 0.9238], ["H", "2i", 0.1112, 0.3735, 0.9997], ["H", "2i", 0.2354, 0.6902, 0.8662], ["H", "2i", 0.2145, 0.3631, 0.7984], ["H", "2i", 0.3578, 0.6031, 0.1479], ["H", "2i", 0.3725, 0.249, 0.9497], ["H", "2i", 0.4315, 0.8566, 0.2643], ["H", "2i", 0.4406, 0.6716, 0.5564], ["O", "2i", 0.1398, 0.8324, 0.4939], ["O", "2i", 0.2242, 0.792, 0.8899], ["O", "2i", 0.2609, 0.8613, 0.2014], ["O", "2i", 0.2883, 0.0623, 0.613], ["O", "2i", 0.4043, 0.5643, 0.9173], ["Br", "2i", 0.1355, 0.4762, 0.3322]], "relaxed_in": "r²SCAN+rVV10", "starting_structure": "a measured one from the Crystallography Open Database"}, "ground_state": {"method": "r²SCAN+rVV10", "program": "dft", "energy_above_hull_meV_per_atom": 218, "magnetic_order": "none"}, "notes_on_the_results": {"notes": ["Every transition is moved up by 0.78 eV, which makes the least direct gap 3.91 eV, as in HSE06. The band gap in HSE06 is 3.72 eV, and without phonons nothing is absorbed between the two.", "The transition across r²SCAN+rVV10's least direct gap, at the zone-boundary point k = (0, 0.5, −0.5), is weak: its Kane energy 2|p|²/m is 0.49 eV, as a mean over polarisations. The first transition at that point whose mean Kane energy is 1 eV or more lies 0.89 eV higher. But absorption is strong just above that gap, so the transition across the least direct gap doesn't describe the edge.", "Some polarisation reaches 1 per μm at 3.91 eV, and at 4.70 eV all of them do, a spread of 0.79 eV. The first polarisation lies at 46° from c and the last at 27° from a, 67° apart.", "Up to 11 eV, the mean ε₂, smoothed by 0.1 eV, has 8 peaks, of which the lowest in energy and the most prominent are 3.8 at 4.1 eV, 2.8 at 4.7 eV, 1.6 at 6.8 eV and 2.0 at 8.7 eV.", "The remaining notes are on the crystal's structure and ground state.", "Its volume ends 6% smaller than in the measured structure from which it began. The calculation leaves out thermal and zero-point expansion."]}, "run_times": {"this_property": ["HSE06 single point with band energies (48 atoms, 24 k-points, bands at 5 k-points): 57 s on 32 vCPUs (Intel Xeon).", "r²SCAN+rVV10 single point with independent-particle optics (48 atoms, 48 k-points, 197 bands, k·p interpolation between the k-points): 91 s on 16 vCPUs (Intel Xeon).", "r²SCAN+rVV10 single point with independent-particle optics (48 atoms, 48 k-points, 1 k-point for the optics, 67 empty bands): 42 s on 16 vCPUs (Intel Xeon).", "Together these used 66 vCPU-minutes."]}}